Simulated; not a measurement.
{"formula": "GaAlO3", "space_group": "C2/m", "property": "point defect", "of": {"defect": "Si on Ga's site"}, "method": {"name": "r²SCAN supercell at one k-point, searched from several starting structures in PBEsol, corrected for its size, and set against HSE06's band edges, with the energies of the states that are stable or nearly so from a larger supercell of 190 atoms", "program": "VASP 6.6.1, with our DFT code for the band edges and the permittivity, and pydefect 0.10.1 for the correction", "known_error": "Twenty donors' levels were 0.15 eV from measured ones on average, but the seven deeper than 0.1 eV were 0.4 off and the worst 1.4; formation energies were 0.5 eV off for Schottky and Frenkel pairs, nearly all in halides, and a like calculation of neutral oxygen vacancies was 0.8 eV off; those tests had no larger supercell."}, "notes": ["Charges from +1 to −1 were calculated, in a supercell of 100 atoms whose images lie 10.3 Å apart. There, at one mean-value k-point, away from Γ, VASP relaxed 13 defect structures with PBEsol, and then, with r²SCAN, the best at each charge that the defect held. A relaxation stops, often at its first step in the second functional, once it is predicted to gain under 4 meV more in the first or 8 meV in the second, and that gain is counted. One that runs out of steps may have up to 50 meV left. The size correction (after Kumagai and Oba) uses a static permittivity of 8.4 to 11.1 by axis.", "The remaining notes are on the crystal's structure and ground state.", "The gap in r²SCAN is typically 20 to 30% too narrow, by our tests."], "caution": "Some of these results are doubtful; see the notes after them.", "values": {"host_band_gap_eV": 5.14, "stable_charges": [1, 0], "transition_levels": [{"charges": "+1/0", "above_valence_band_eV": 5.08, "below_conduction_band_eV": 0.05, "kind": "shallow donor"}], "formation_energy_with_fermi_level_at_valence_band_top_eV": {"+1": -3.02, "0": 2.06}, "formation_energy_with_fermi_level_in_mid_gap_eV": -0.46, "growth_for_these_energies": {"favours_the_defect": "most", "chemical_potentials_from_elements_at_0_K_eV": {"Si": -2.4, "Ga": -0.18}, "in_equilibrium_with": ["solid Al₂O₃ from the Materials Project", "solid Ga₂O₃ from the Materials Project", "solid GaO from our own calculations", "solid Al₂SiO₅ from the Materials Project"]}}, "structure": {"cell": {"a": 12.003, "b": 2.954, "c": 5.724, "beta": 104.26}, "sites": [["Ga", "4i", 0.0915, 0, 0.2969], ["Al", "4i", 0.3399, 0, 0.1816], ["O", "4i", 0.1651, 0, 0.6174], ["O", "4i", 0.1751, 0, 0.0611], ["O", "4i", 0.4988, 0, 0.2409]], "relaxed_in": "r²SCAN", "starting_structure": "an ordered model of a disordered alloy, made by putting other elements into a structure from the Materials Project or the Crystallography Open Database and relaxing it with the learned potential PET-OMat"}, "ground_state": {"method": "r²SCAN", "program": "our DFT code", "energy_above_hull_meV_per_atom": 2, "magnetic_order": "none"}, "notes_on_the_results": {"notes": ["Aligned by the mean electrostatic potential, HSE06's valence-band top lies 0.88 eV below r²SCAN's, and its conduction-band bottom 0.28 eV above r²SCAN's, whose gap is 3.97 eV with the supercell's settings. Unless it is said below, a deep level stays put while those edges move, so its depth changes by that edge's shift.", "With r²SCAN, VASP also relaxed the states that are stable or nearly so in a larger supercell, of 190 atoms whose images lie 13.1 Å apart, and corrected them likewise. That changed their energies by −0.05 eV at +1. The results include those changes, while the structures and any other state's energy are the first cell's. Counting from the valence-band top, the first cell alone gave (+1/0) shallow, about 0.053 eV from the conduction-band bottom by a hydrogen-like model.", "The level (+1/0) is shallow: no deeper state of its electron was found by a search that began in PBEsol, and a hydrogen-like model with a calculated band mass of 0.35 free-electron masses binds it by roughly 0.053 eV.", "At a charge of +1, it has 4 O at 1.65 to 1.68 Å, where Ga had 4 O at 1.83 to 1.87 Å.", "These energies put the crystal 2 meV per atom above its competing phases of other formulas, which is within the functional's error, so it is taken as level with them, which narrows the chemical potentials' range or fixes them.", "With the Fermi level at the valence-band top, the formation energy is 8.09 eV at a charge of −1. By these runs that charge is never stable, and in a larger cell the defect may not keep it.", "O₂ is taken as no richer than at 1000 K and 1 bar, and all else is at 0 K. With the Fermi level less than 3.02 eV above the valence-band top its energy is below zero, so it would form until it had pushed the Fermi level back.", "Only the nearest neighbours are listed, so longer bonds may be left out. HSE06 often makes so wide a gap too narrow, by a few tenths of an eV or, in the widest, by over 2 eV, so levels may lie further from one edge or both than is given, and one just inside the true gap may be missed. The edges' error also passes into the formation energies of charged states, and of those with a shallow or localised carrier."]}, "run_times": {"this_property": ["Our DFT code, r²SCAN single point (10 atoms, 96 k-points): 6 s on 4 vCPUs (AMD EPYC).", "Our DFT code, HSE06 single point with band energies (10 atoms, 80 k-points, bands at 3 k-points): 32 s on 16 vCPUs (AMD EPYC).", "Our DFT code, r²SCAN single point with band energies (10 atoms, 200 k-points, bands at 4 k-points): 9 s on 4 vCPUs (AMD EPYC).", "Our DFT code, r²SCAN DFPT Γ-point phonons, permittivity and Born charges with their ground state (10 atoms, 96 k-points, further k-points of its own for the field's response): 14 s on 16 vCPUs (AMD EPYC).", "pydefect, finite-size charge corrections, 17 runs: 2 to 4 s each on 4 vCPUs, summing to 44 s.", "Its runs, timed or not, include those on the perfect crystal, and any on an element, but not those behind its hull of competing phases."]}}